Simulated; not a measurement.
{"formula": "Zr2PTe", "space_group": "R3m", "property": "electric field gradients and quadrupole couplings", "method": {"name": "r²SCAN", "program": "dft", "known_error": "In our tests on 74 crystals, 83 quadrupole couplings of various elements lay typically 10% from the measured ones, and within 25% four times in five, though small ones can be far off."}, "notes": ["The gradients are for atoms at rest. Vzz is the tensor's principal value of largest size. A coupling is the size of eQVzz/h, for the isotope's tabulated quadrupole moment Q (Stone, IAEA, INDC(NDS)-0833, 2021). A site's number counts its element's sites in the structure's order.", "Spin–orbit coupling is left out, which can move the gradients at and beside Te. In our tests it moved some heavy elements' by next to nothing, and Bi's in Bi₂Se₃ by over half."], "caution": "Some of these results are doubtful; see the notes after them.", "structure": {"cell": {"a": 3.827, "c": 20.384}, "sites": [["Zr", "3a", 0, 0, 0], ["Zr", "3a", 0, 0, 0.2012], ["P", "3a", 0, 0, 0.6002], ["Te", "3a", 0, 0, 0.7691]], "relaxed_in": "r²SCAN", "starting_structure": "a calculated one from the Alexandria database"}, "values": {"sites": {"Zr1": {"Vzz_1e21_V_per_m2": 1.5, "asymmetry": 0.0, "Vzz_axis": "along c", "isotope": "91Zr", "quadrupole_coupling_size_MHz": 6.4, "highest_NQR_line_MHz": 1.92}, "Zr2": {"Vzz_1e21_V_per_m2": 0.46, "asymmetry": 0.0, "Vzz_axis": "along c", "isotope": "91Zr", "quadrupole_coupling_size_MHz": 1.96, "highest_NQR_line_MHz": 0.589}, "P": {"Vzz_1e21_V_per_m2": 0.22, "asymmetry": 0.0}, "Te": {"Vzz_1e21_V_per_m2": 6.89, "asymmetry": 0.0}}}, "ground_state": {"method": "r²SCAN", "program": "dft", "energy_above_hull_meV_per_atom": 76, "magnetic_order": "none"}, "notes_on_the_results": {"notes": ["At P and Te, a coarser mesh of k-points may change the gradient by up to a quarter, or by 0.04 × 10²¹ V/m² where it is small.", "The remaining notes are on the crystal's structure and ground state.", "The crystal lies 76 meV per atom above another structure of this formula, one built by analogy with a form of Zr₂CS, in space group P6_3/mmc."]}, "run_times": {"this_property": ["r²SCAN single point with electric field gradients, 2 runs (4 atoms): 10 s (5,324 k-points) and 25 s (13,500 k-points) on 16 vCPUs (AMD EPYC)."]}}